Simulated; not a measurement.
{"formula": "KAcSnO4", "space_group": "I4mm", "property": "effective masses", "method": {"name": "r²SCAN without spin–orbit coupling or phonons, as the bare bands' conductivity masses, averaged over each edge's carriers at 300 K", "program": "The DFT code and BoltzTraP2 26.3.1"}, "notes": ["A carrier's mass is the harmonic mean over directions.", "The distance to the next band is the least at one k-point, among the states within 0.1 eV of the edge.", "Spin–orbit coupling on its heavy atoms can change the masses markedly.", "Coordinates of k are in the reciprocal axes of the conventional cell.", "The remaining notes are on the crystal's structure and ground state.", "The gap in r²SCAN is typically 20 to 30% too narrow, by our tests."], "caution": "Some of these results are doubtful; see the notes after them.", "values": {"electron_mass_mₑ": 0.41, "electron_masses_by_direction_mₑ": {"in the ab plane": 0.36, "along c": 0.58}, "electron_density_of_states_mass_mₑ": 0.41, "effective_density_of_conduction_states_at_300_K_per_cm3": 6.6e+18, "conduction_bottom_at": "Γ", "distance_to_the_next_conduction_band_eV": 1.12, "hole_mass_mₑ": 3.2, "hole_masses_by_direction_mₑ": {"in the ab plane": 6.1, "along c": 1.7}, "hole_density_of_states_mass_mₑ": 13, "effective_density_of_valence_states_at_300_K_per_cm3": 1.2e+21, "valence_top_at": "near k = (0.38, 0, 0)", "distance_to_the_next_valence_band_eV": 0.08}, "structure": {"cell": {"a": 4.083, "c": 12.929}, "sites": [["K", "2a", 0, 0, 0], ["Ac", "2a", 0, 0, 0.2944], ["Sn", "2a", 0, 0, 0.6368], ["O", "2a", 0, 0, 0.481], ["O", "2a", 0, 0, 0.8015], ["O", "4b", 0, 0.5, 0.1583]], "relaxed_in": "r²SCAN", "starting_structure": "a calculated one from the Alexandria database"}, "ground_state": {"method": "r²SCAN", "program": "dft", "energy_above_hull_meV_per_atom": 1, "magnetic_order": "none"}, "notes_on_the_results": {"on_the_method": {"known_error": "We have no test on bands as narrow as its holes', whose masses depend strongly on the functional, and whose real carriers often hop as small polarons, while in our tests the electrons' masses of 12 semiconductors were 8% off HSE06's."}}, "run_times": {"this_property": ["r²SCAN single point with band energies, 5 runs (7 atoms, 100 k-points): from 8 s (bands at 1 k-point) to 50 s (bands at 283 k-points) on 4 vCPUs (Intel Xeon), summing to 2.1 min.", "r²SCAN single point with band energies, 2 runs (7 atoms, 100 k-points, bands at 320 k-points): 11 to 14 s each on 16 vCPUs (Intel Xeon).", "BoltzTraP2, band interpolation and Boltzmann transport (7 atoms, 5 bands, 602 irreducible k-points): 24 s on 4 vCPUs (AMD EPYC).", "Together these used 17 vCPU-minutes."]}}